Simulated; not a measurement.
{"formula": "HfZrAu6", "space_group": "Pmm2", "property": "optical response and colour of a metal", "method": {"name": "r²SCAN", "program": "dft", "known_error": "In our tests on 21 metals, its reflectance near 633 nm missed the measured one by 4 percentage points in the median, but by 19 to 28 in copper, TiN and AuAl₂, and in an earlier test by 38 in VN."}, "notes": ["The spectrum is that of independent particles, without local fields or spin–orbit coupling. The free electrons' damping isn't calculated, but taken as 0.1 eV. The transitions between bands are smeared by 0.1 eV, and their lifetimes, which would smooth peaks and dips, are left out.", "A reflectance is a flat surface's at normal incidence, and the colour is that of its mirror reflection in daylight. They and ε are means over polarisations. The film is free-standing and has that mean ε, and the sunlight is AM1.5G. The sphere is far smaller than the wavelength, and a value for a range is a mean over photon energy. The dip is the lowest clear local minimum from 390 to 750 nm, and its place is only rough.", "r²SCAN puts the filled d bands of Au too high, so any transitions from them begin too low, in a true metal by some tenths of an eV.", "The lowest plasmon is taken as the first energy at which ε₁ rises through zero with an ε₂ under 2, or under 5 if that zero is sharp. The strongest peak of energy loss can lie far higher. Over 8 eV ε₁ often grazes zero, so the plasmon can be many eV wide, and another zero could have counted. Its energy hasn't been tested against measurement."], "values": {"unscreened_plasma_energy_of_free_electrons_eV": 4.54, "least_unscreened_plasma_energy_over_polarisations_eV": 3.66, "polarisation_of_plasmon_and_onset": "along b", "lowest_plasmon_eV": 12.04, "interband_onset_eV": null, "reflectance_percent": {"450 nm": 44, "550 nm": 50, "633 nm": 52, "650 nm": 53}, "permittivity_at_633_nm": {"ε1": 1.4, "ε2": 17}, "dip_in_reflectance": {"wavelength_nm": 410, "reflectance_percent": 39}, "interband_ε2": {"0.5 eV": 44, "0.75 eV": 29, "1 eV": 26, "1.25 eV": 25, "1.5 eV": 21, "2 eV": 16, "3 eV": 11, "5 eV": 13}, "colour_CIELAB": {"L*": 76, "a*": -1, "b*": 6, "C*": 6}, "sunlight_absorbed_by_an_opaque_piece_percent": 44, "daylight_through_a_10_nm_film_percent": 27, "width_of_hyperbolic_range_eV": 0.0, "absorption_of_a_small_sphere_in_water_um2_per_um3": {"400 to 700 nm": 17, "700 to 1350 nm": 5.3}, "mean_interband_ε2_from_800_to_2500_nm": 28}, "structure": {"cell": {"a": 4.831, "b": 6.098, "c": 4.918}, "sites": [["Hf", "1a", 0, 0, 0], ["Zr", "1d", 0.5, 0.5, 0.3217], ["Au", "1b", 0, 0.5, 1.0013], ["Au", "1c", 0.5, 0, 0.3173], ["Au", "2g", 0, 0.2506, 0.4965], ["Au", "2h", 0.5, 0.2452, 0.8247]], "relaxed_in": "r²SCAN", "starting_structure": "a calculated one from the Open Quantum Materials Database"}, "ground_state": {"method": "r²SCAN", "program": "dft", "energy_above_hull_meV_per_atom": 0, "magnetic_order": "none"}, "notes_on_the_results": {"notes": ["The free electrons' plasma energy is 4.54 eV (4.2 along a, 5.5 along b and 3.7 along c). The plasmon is given for light polarised along b, where the crystal conducts best. That polarisation's ε₁ first rises through zero at 2.71 eV, but with an ε₂ of 8.4 that is too damped to count as a plasmon. The lowest zero that is sharp, or has little loss, is the plasmon at 12.04 eV.", "For light polarised along b, the ε₂ of the transitions between bands is already over 1 at 0.3 eV, the lowest energy that is looked at, so no onset is given. A clear window, in which it stays under 1 just above the plasmon, is looked for only where the plasmon lies under 5 eV.", "At 633 nm, by axis, ε is 5.3 + 14i along a, −6.8 + 11i along b and 5.6 + 25i along c. Depending on the polarisation, it reflects 43% along a, 60% along b and 54% along c, a contrast of 17 points.", "The absorption of a small sphere of it in water has no strong, clear peak between 0.5 and 5 eV, but rises to 39 μm² per μm³ by 5 eV. The sphere's plasmon needs ε₁ near −3.5 and a small ε₂.", "From 0.79 eV to 2.86 eV, ε₁ is negative for one polarisation and positive for another, and that is the widest of several such stretches. But to count as hyperbolic it has to be larger in size than ε₂ in both, and no such range is 0.05 eV wide. Within that stretch it comes nearest at 2.06 eV, where ε is 6.6 + 14i along a, −5.0 + 10i along b and 4.4 + 24i along c."]}, "run_times": {"this_property": ["r²SCAN single point with independent-particle optics (8 atoms, 420 k-points, 210-point k-mesh for the optics, 131 bands, k·p interpolation between the k-points): 1.8 min on 4 vCPUs (AMD EPYC)."]}}